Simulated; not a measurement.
{"formula": "Cu6SnGe", "space_group": "P-6m2", "property": "optical response and colour of a metal", "method": {"name": "r²SCAN", "program": "dft", "known_error": "In our tests on 21 metals, its reflectance near 633 nm missed the measured one by 4 percentage points in the median, but by 19 to 28 in copper, TiN and AuAl₂, and in an earlier test by 38 in VN."}, "notes": ["The spectrum is that of independent particles, without local fields or spin–orbit coupling. The free electrons' damping isn't calculated, but taken as 0.1 eV. The transitions between bands are smeared by 0.1 eV, and their lifetimes, which would smooth peaks and dips, are left out.", "A reflectance is a flat surface's at normal incidence, and the colour is that of its mirror reflection in daylight. They and ε are means over polarisations. The film is free-standing and has that mean ε, and the sunlight is AM1.5G. The sphere is far smaller than the wavelength, and a value for a range is a mean over photon energy. The dip is the lowest clear local minimum from 390 to 750 nm, and its place is only rough.", "r²SCAN puts the filled d bands of Cu too high, so any transitions from them begin too low, in a true metal by some tenths of an eV.", "The lowest plasmon is taken as the first energy at which ε₁ rises through zero with an ε₂ under 2, or under 5 if that zero is sharp. The strongest peak of energy loss can lie far higher. Over 8 eV ε₁ often grazes zero, so the plasmon can be many eV wide, and another zero could have counted. Its energy hasn't been tested against measurement.", "The remaining notes are on the crystal's structure and ground state.", "r²SCAN puts grey tin, the reference for Sn, about 0.1 eV per atom too far below white tin, the metal (against the real difference in Mehl et al., arXiv:2010.07168). So a metal's formation energy can be about 0.1 eV too high for each Sn atom, as our fit to measured intermetallics also finds, with a wide scatter. That changes its energy above the hull only where elemental Sn is a competing phase."], "values": {"unscreened_plasma_energy_of_free_electrons_eV": 6.96, "least_unscreened_plasma_energy_over_polarisations_eV": 6.81, "polarisation_of_plasmon_and_onset": "none, as they are those of the mean ε", "lowest_plasmon_eV": 15.02, "interband_onset_eV": null, "reflectance_percent": {"450 nm": 51, "550 nm": 71, "633 nm": 67, "650 nm": 65}, "permittivity_at_633_nm": {"ε1": -11, "ε2": 28}, "dip_in_reflectance": {"wavelength_nm": 450, "reflectance_percent": 51}, "interband_ε2": {"0.5 eV": 88, "0.75 eV": 40, "1 eV": 16, "1.25 eV": 8.7, "1.5 eV": 13, "2 eV": 26, "3 eV": 13, "5 eV": 7.7}, "plasmonic_quality_−ε1/ε2_at_633_nm": 0.4, "colour_CIELAB": {"L*": 86, "a*": -4, "b*": 14, "C*": 14}, "sunlight_absorbed_by_an_opaque_piece_percent": 29, "daylight_through_a_10_nm_film_percent": 23, "width_of_hyperbolic_range_eV": 0.0, "absorption_of_a_small_sphere_in_water_um2_per_um3": {"400 to 700 nm": 17, "700 to 1350 nm": 5.1}, "mean_interband_ε2_from_800_to_2500_nm": 28}, "structure": {"cell": {"a": 5.383, "c": 4.224}, "sites": [["Cu", "3j", 0.5025, 0.4975, 0], ["Cu", "3k", 0.8235, 0.1765, 0.5], ["Sn", "1a", 0, 0, 0], ["Ge", "1d", "1/3", "2/3", 0.5]], "relaxed_in": "r²SCAN", "starting_structure": "a calculated one from the Alexandria database"}, "ground_state": {"method": "r²SCAN", "program": "dft", "energy_above_hull_meV_per_atom": 43, "magnetic_order": "none"}, "notes_on_the_results": {"notes": ["The free electrons' plasma energy is 6.96 eV (6.8 across c and 7.2 along c). With the transitions between bands, the lowest plasmon lies at 15.02 eV, where the mean ε₁ rises through zero and ε₂, with the free electrons' part, is 0.90.", "Up to 8 eV, the mean ε₂ of the transitions between bands has local peaks of 28 at 1.9 eV and 13 at 3.0 eV. It is already over 1 at 0.3 eV, the lowest energy that is looked at, so no onset is given. A clear window, in which it stays under 1 just above the plasmon, is looked for only where the plasmon lies under 5 eV.", "Between 0.5 and 5 eV, a small sphere of it in water absorbs with its most prominent peak at 1.48 eV, where its cross-section for each volume is 10 μm² per μm³ and ε is −4.9 + 14i for the polarisation that absorbs most. By 5 eV that cross-section has risen further, to 67. The sphere's plasmon needs ε₁ near −3.5 and a small ε₂.", "The remaining notes are on the crystal's structure and ground state.", "Another structure of this formula, one from the Materials Project in space group Pmm2, lies 7 meV per atom below the crystal."]}, "run_times": {"this_property": ["r²SCAN single point with independent-particle optics (8 atoms, 640 k-points, 106 bands, k·p interpolation between the k-points): 2.1 min on 4 vCPUs (Intel Xeon)."]}}